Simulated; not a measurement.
{"formula": "Ca2PdAg", "space_group": "P2_1/m", "property": "orbital make-up of the electronic states", "method": {"name": "r²SCAN, with Löwdin's projections of the states", "program": "our DFT code", "known_error": "In our tests on 61 crystals, our DFT code and VASP agreed within 0.05 eV on a centre and 1 point on a share nine times in ten, but another choice of orbitals often changes a share by 10 to 60% of itself, and typically moves a centre by 0.1 eV, or by 0.3 for an early metal's d and 0.7 for a metal's p."}, "notes": ["Our DFT code projects the states on free atoms' orbitals, made orthogonal by Löwdin's method, and our own script averages over energy, so counts and shares are approximate.", "A shell's centre is the mean energy of the middle 80% of its filled states, over all its element's atoms, and its marks are the means around their 10% and 90% points. Its count includes its share of the bonds, so a formally empty shell has one too.", "Energies are from the Fermi level, and states are counted down to −12 eV. A shell may have gaps between its marks, so its centre is a mean and needn't be a level. Weight in a distant band can pull a mark far out, and the centre too.", "Densities of states are of both spins, and are converged to about 5%, except beside narrow peaks and in dips. Those at the Fermi level are averaged over about 0.1 eV, so beside a steep edge they take in its tail.", "The empty d shell of Ca is projected on for the shares, and not for the counts.", "The d shell of Ca is wide enough to take in part of the neighbours' states, so its weight at the Fermi level can be too high."], "caution": "Some of these results are doubtful; see the notes after them.", "values": {"filled_shells": {"Pd 4d": {"electrons_per_atom": 9.7, "centre_eV": -2.7, "lower_mark_eV": -3.6, "upper_mark_eV": -2.3}, "Ag 4d": {"electrons_per_atom": 9.9, "centre_eV": -5.22, "lower_mark_eV": -5.4, "upper_mark_eV": -4.6}}, "states_at_the_fermi_level_per_eV_per_atom": 0.41, "mean_states_per_eV_per_atom_in_ranges_from_the_fermi_level": {"−1.5 to 0 eV": 0.36, "−0.3 to 0 eV": 0.41, "0 to 0.3 eV": 0.4, "0 to 1.5 eV": 0.65}, "shares_at_the_fermi_level_percent": {"Ca 3d": 39, "Pd 4d": 5, "Ag 4d": 1, "the rest": 54}, "states_at_the_fermi_level_per_eV_per_atom_of_its_element": {"Ca 3d": 0.33, "Pd 4d": 0.085, "Ag 4d": 0.022}}, "structure": {"cell": {"a": 5.885, "b": 4.492, "c": 8.041, "beta": 110.42}, "sites": [["Ca", "2e", 0.211, 0.25, 0.4342], ["Ca", "2e", 0.2279, 0.25, 0.9249], ["Pd", "2e", 0.6451, 0.25, 0.2886], ["Ag", "2e", 0.6553, 0.25, 0.7851]], "relaxed_in": "r²SCAN", "starting_structure": "a calculated one from the Alexandria database"}, "ground_state": {"method": "r²SCAN", "program": "our DFT code", "energy_above_hull_meV_per_atom": 0, "magnetic_order": "none"}, "notes_on_the_results": {"notes": ["Within 1.5 eV of the Fermi level the density of states, per eV and atom and averaged over about 0.1 eV, is highest (1.03) at +1.25 eV. Within 1.5 eV of the Fermi level it is lowest (0.19) at −0.60 eV.", "The rest of the states lies in shells that aren't named, such as most elements' outer s, or in no orbital, as between the atoms. At the Fermi level it is so large that the named shells are a poor description. Most metals' empty p shells aren't projected on, so their neighbours' counts and shares take in part of that weight.", "The remaining notes are on the crystal's structure and ground state.", "Learned potentials relaxed some other structures of this formula and put them higher, and DFT didn't calculate them, so one may still be lower."]}, "run_times": {"this_property": ["Our DFT code, r²SCAN single point with density of states, 2 runs (8 atoms, 280 k-points, 1,620-point k-mesh for the density of states): 35 to 76 s each on 16 vCPUs.", "Of these, the runs added for the analysis of the shells (methods run: r²SCAN) used 9.3 vCPU-minutes.", "Of these, the runs added for the analysis of the Fermi level (methods run: r²SCAN) used 20 vCPU-minutes.", "A calculation may also rest on runs that weren't added for it."]}}